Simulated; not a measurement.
{"material": "amorphous Mg₀.₆Ta₀.₄O₁.₆ on GaN", "family": "amorphous insulators on GaN and silicon carbide", "design": {"channel": "GaN", "host": "Mg", "guest": "Ta", "share": 0.4, "nitrogen": 0}, "what": "one cell of amorphous Mg₀.₆Ta₀.₄O₁.₆", "formula": "Mg27Ta18O72", "method": "Quenched from the melt with the learned potential PET-MAD, which also gave the vibrations, and relaxed with its cell in r²SCAN (our DFT code). The gap with vibrations is from one snapshot, so its difference from the gap at rest is noisy. A gap is at Γ. It passes over one filled level for every 20 anions, and up to as many empty ones that are spread over fewer than ten atoms. The optical permittivity is from r²SCAN in VASP.", "check_against_measurements": {"summary": "Barriers for holes were compared with 18 photoemission values from three groups, mostly of simple oxides on GaN. A change of insulator within one group's values was 0.63 eV off, against 1.03 eV for predicting no change, but among the metal oxides alone it was hardly better than predicting no change. Barriers for electrons failed the same check (1.6 eV off, no better than no change), and oxynitrides, the interface's own dipole and the other properties are unchecked.", "properties": {"barrier for holes": {"bar": "missed, with an error in a change of 0.63 eV, where 0.5 was allowed and predicting no change gives 1.03", "least_change_taken_as_resolved": "0.65 eV"}}, "failed": {"barrier for electrons": "an error in a change of 1.63 eV, against a bar of 0.50 and 1.60 for predicting no change"}}, "known_limit": "Against 12 measured cases on GaN and SiC, ten of this method's conduction edges were within about 0.8 eV, as often high as low. MgO's was about 3 eV too low, and that of an oxide of Al and Ti 1.5 eV too high. So a change in the barrier for electrons between insulators was no better than predicting none.", "caveats": ["By our own rule, a cell is partly crystallised if its cations' strongest Bragg peak is over half a perfect crystal's. Glassy ones have 0.15 to 0.4 of it, and some lie between.", "The hybrid's gaps of these glasses can miss those of real films by about 2 eV either way. Silica's is 9.9 eV against a measured 8.9 (Afanas'ev and Stesmans, 2000), and MgO's barriers on GaN are 2.3 eV for holes and 0.1 for electrons, against a measured 1.2 and 2.8 (Supardan and colleagues, 2019)."], "quench_ps": 14.1, "partly_crystallised": false, "density_g_cm3": 5.626, "optical_permittivity_zz": 3.326, "gap_ev": {"r2scan": 4.409, "hse06": 5.504, "dielectric_dependent_pbe0": 6.755, "dielectric_dependent_pbe0_with_vibrations": 6.42}, "cations": {"Mg": {"anions_around": 4.852, "median_bond_angstrom": 2.028}, "Ta": {"anions_around": 5.667, "median_bond_angstrom": 1.969}}, "largest_force_left_ev_angstrom": 0.047, "structure_from_learned_potential": {"lattice_angstrom": [[11.46, 0.0, 0.0], [0.0, 11.46, 0.0], [0.0, 0.0, 11.46]], "sites_fractional": [["O", 0.8641, 0.3617, 0.9825], ["O", 0.859, 0.8063, 0.1827], ["O", 0.6116, 0.013, 0.6065], ["O", 0.214, 0.4838, 0.0585], ["O", 0.2217, 0.116, 0.2871], ["O", 0.1703, 0.918, 0.8655], ["O", 0.0681, 0.4821, 0.5958], ["Ta", 0.8424, 0.6946, 0.5364], ["O", 0.0112, 0.5223, 0.8559], ["O", 0.3964, 0.6872, 0.7429], ["O", 0.3269, 0.1119, 0.8575], ["O", 0.407, 0.3315, 0.3603], ["O", 0.2823, 0.4292, 0.6985], ["O", 0.3282, 0.9148, 0.2003], ["Mg", 0.5096, 0.4084, 0.0048], ["O", 0.6966, 0.0354, 0.1344], ["Ta", 0.5247, 0.7292, 0.9064], ["Mg", 0.9186, 0.9702, 0.2843], ["O", 0.9964, 0.5466, 0.171], ["Ta", 0.8504, 0.2263, 0.3772], ["O", 0.2387, 0.7881, 0.4191], ["Ta", 0.5261, 0.3091, 0.2586], ["Ta", 0.7727, 0.3258, 0.8454], ["Mg", 0.6137, 0.5127, 0.7995], ["Ta", 0.5742, 0.1496, 0.6818], ["O", 0.6019, 0.4482, 0.377], ["Mg", 0.9886, 0.1743, 0.6514], ["O", 0.2306, 0.2666, 0.5184], ["O", 0.9064, 0.6996, 0.973], ["Mg", 0.0741, 0.1391, 0.1593], ["Mg", 0.8555, 0.6065, 0.8327], ["Mg", 0.014, 0.3597, 0.886], ["O", 0.9721, 0.1413, 0.2947], ["O", 0.3576, 0.9191, 0.7036], ["Ta", 0.8832, 0.0692, 0.8573], ["Ta", 0.1711, 0.0808, 0.8881], ["Mg", 0.3418, 0.6613, 0.3728], ["O", 0.7957, 0.0515, 0.4003], ["O", 0.5819, 0.7637, 0.0572], ["O", 0.1557, 0.7739, 0.6493], ["Ta", 0.9594, 0.8422, 0.059], ["O", 0.1348, 0.1242, 0.7311], ["Mg", 0.2713, 0.0572, 0.6466], ["O", 0.5575, 0.1007, 0.8425], ["O", 0.1246, 0.4348, 0.3792], ["Mg", 0.0767, 0.6197, 0.9822], ["O", 0.6804, 0.2374, 0.3133], ["O", 0.7198, 0.6832, 0.3486], ["O", 0.2246, 0.622, 0.2511], ["Ta", 0.3421, 0.0803, 0.1877], ["Mg", 0.7435, 0.6902, 0.0383], ["Mg", 0.9577, 0.4427, 0.4574], ["Mg", 0.0709, 0.6088, 0.7184], ["O", 0.3211, 0.5422, 0.4924], ["O", 0.7129, 0.2269, 0.7139], ["O", 0.7308, 0.5706, 0.5514], ["O", 0.683, 0.6542, 0.8745], ["Ta", 0.2129, 0.4294, 0.5444], ["O", 0.9312, 0.6145, 0.4218], ["O", 0.4864, 0.7437, 0.5238], ["Mg", 0.8575, 0.4315, 0.1365], ["Mg", 0.4045, 0.2496, 0.5021], ["O", 0.8771, 0.9233, 0.9259], ["O", 0.3734, 0.8136, 0.9263], ["O", 0.9237, 0.2469, 0.7903], ["O", 0.5215, 0.4472, 0.1682], ["Mg", 0.1856, 0.8079, 0.2353], ["Mg", 0.1206, 0.1615, 0.4177], ["O", 0.1636, 0.2779, 0.9015], ["O", 0.7574, 0.1468, 0.9281], ["O", 0.1575, 0.0138, 0.52], ["O", 0.3717, 0.263, 0.1409], ["O", 0.4929, 0.695, 0.2925], ["Ta", 0.2501, 0.3176, 0.0412], ["O", 0.0129, 0.1125, 0.9484], ["Mg", 0.8666, 0.6488, 0.2601], ["O", 0.5675, 0.8561, 0.8114], ["Ta", 0.6126, 0.1089, 0.0218], ["O", 0.9791, 0.2294, 0.4949], ["O", 0.884, 0.0366, 0.6955], ["Ta", 0.2651, 0.792, 0.7823], ["O", 0.9105, 0.6697, 0.6803], ["O", 0.4794, 0.5637, 0.9126], ["O", 0.5796, 0.9087, 0.3173], ["Ta", 0.5988, 0.775, 0.404], ["O", 0.6192, 0.3622, 0.888], ["Mg", 0.4347, 0.5995, 0.6051], ["O", 0.123, 0.3175, 0.1599], ["O", 0.8885, 0.3599, 0.2909], ["Mg", 0.4879, 0.8492, 0.1723], ["O", 0.0038, 0.9837, 0.1288], ["Mg", 0.7972, 0.9665, 0.557], ["O", 0.9388, 0.8444, 0.5245], ["O", 0.5714, 0.2674, 0.5462], ["O", 0.7553, 0.565, 0.1515], ["O", 0.4787, 0.1243, 0.2746], ["O", 0.1956, 0.6526, 0.849], ["O", 0.22, 0.1239, 0.0586], ["Mg", 0.5183, 0.8619, 0.6501], ["Mg", 0.4359, 0.9757, 0.8736], ["Ta", 0.654, 0.4208, 0.5269], ["Mg", 0.3149, 0.2753, 0.7824], ["O", 0.1023, 0.7657, 0.0834], ["Mg", 0.6474, 0.0639, 0.3009], ["O", 0.0563, 0.8778, 0.3347], ["O", 0.7817, 0.4632, 0.7633], ["Ta", 0.1113, 0.8599, 0.4903], ["O", 0.3637, 0.3673, 0.9233], ["O", 0.4025, 0.1744, 0.6559], ["O", 0.47, 0.0217, 0.0488], ["Ta", 0.1368, 0.4881, 0.2221], ["Mg", 0.3227, 0.5287, 0.848], ["O", 0.5837, 0.2496, 0.0884], ["O", 0.8028, 0.3499, 0.5029], ["Mg", 0.613, 0.5687, 0.2462], ["O", 0.5464, 0.4808, 0.6457], ["O", 0.7117, 0.8148, 0.5354]]}, "structure_after_r2scan": {"lattice_angstrom": [[11.597, -0.016, -0.569], [-0.016, 11.365, -0.065], [-0.569, -0.065, 11.371]], "sites_fractional": [["O", 0.8642, 0.3809, 0.9761], ["O", 0.8509, 0.8012, 0.1611], ["O", 0.5617, 0.0099, 0.6013], ["O", 0.1928, 0.4852, 0.0572], ["O", 0.2199, 0.1105, 0.295], ["O", 0.1734, 0.9181, 0.8557], ["O", 0.0677, 0.4804, 0.5976], ["Ta", 0.8396, 0.7002, 0.5261], ["O", 0.0072, 0.5289, 0.846], ["O", 0.3975, 0.6984, 0.7352], ["O", 0.334, 0.1151, 0.8857], ["O", 0.425, 0.3265, 0.3858], ["O", 0.2887, 0.4261, 0.7035], ["O", 0.3275, 0.9158, 0.1893], ["Mg", 0.5184, 0.3932, 0.0071], ["O", 0.7297, 0.0405, 0.1602], ["Ta", 0.5267, 0.7216, 0.8949], ["Mg", 0.8941, 0.9798, 0.2554], ["O", 0.9845, 0.55, 0.175], ["Ta", 0.8536, 0.2242, 0.3795], ["O", 0.2424, 0.7973, 0.4126], ["Ta", 0.5254, 0.3049, 0.276], ["Ta", 0.7724, 0.3124, 0.8469], ["Mg", 0.5987, 0.4948, 0.7936], ["Ta", 0.5719, 0.1402, 0.6935], ["O", 0.6158, 0.4423, 0.3871], ["Mg", 0.999, 0.1871, 0.6598], ["O", 0.2384, 0.2729, 0.5195], ["O", 0.8971, 0.6947, 0.9608], ["Mg", 0.0696, 0.1375, 0.161], ["Mg", 0.8452, 0.5998, 0.8163], ["Mg", 0.0132, 0.3714, 0.8901], ["O", 0.9702, 0.1439, 0.292], ["O", 0.3466, 0.9309, 0.7072], ["Ta", 0.8707, 0.0677, 0.8407], ["Ta", 0.1768, 0.0816, 0.8846], ["Mg", 0.3435, 0.6652, 0.3747], ["O", 0.8054, 0.052, 0.4009], ["O", 0.5848, 0.7521, 0.0528], ["O", 0.1557, 0.7692, 0.6369], ["Ta", 0.9469, 0.8416, 0.0435], ["O", 0.1589, 0.1444, 0.727], ["Mg", 0.2793, 0.0773, 0.6314], ["O", 0.5685, 0.0913, 0.8561], ["O", 0.1158, 0.4392, 0.3795], ["Mg", 0.0842, 0.627, 0.9722], ["O", 0.6796, 0.2323, 0.3285], ["O", 0.7219, 0.6906, 0.3506], ["O", 0.2182, 0.6243, 0.2505], ["Ta", 0.3349, 0.082, 0.2014], ["Mg", 0.744, 0.6823, 0.034], ["Mg", 0.9568, 0.4419, 0.4527], ["Mg", 0.0656, 0.6122, 0.713], ["O", 0.313, 0.5442, 0.494], ["O", 0.7362, 0.1638, 0.7427], ["O", 0.7177, 0.5871, 0.5585], ["O", 0.6767, 0.641, 0.8629], ["Ta", 0.2077, 0.4324, 0.5452], ["O", 0.9226, 0.6092, 0.4227], ["O", 0.486, 0.7472, 0.5185], ["Mg", 0.8502, 0.432, 0.138], ["Mg", 0.4329, 0.3213, 0.556], ["O", 0.8545, 0.9205, 0.9056], ["O", 0.3803, 0.8129, 0.9269], ["O", 0.9225, 0.2592, 0.7896], ["O", 0.5163, 0.4374, 0.1738], ["Mg", 0.1821, 0.8129, 0.2295], ["Mg", 0.1204, 0.1667, 0.4172], ["O", 0.1552, 0.2777, 0.9071], ["O", 0.7793, 0.1559, 0.9558], ["O", 0.1547, 0.0165, 0.5141], ["O", 0.3692, 0.2575, 0.1547], ["O", 0.4918, 0.6792, 0.2966], ["Ta", 0.2453, 0.32, 0.0497], ["O", 0.0156, 0.0959, 0.9209], ["Mg", 0.861, 0.6542, 0.2589], ["O", 0.5658, 0.853, 0.8106], ["Ta", 0.6371, 0.1046, 0.0343], ["O", 0.9894, 0.2345, 0.4983], ["O", 0.9099, 0.0374, 0.6852], ["Ta", 0.2645, 0.7971, 0.7784], ["O", 0.907, 0.6737, 0.6772], ["O", 0.4808, 0.5522, 0.9009], ["O", 0.5751, 0.9029, 0.3057], ["Ta", 0.5948, 0.7754, 0.4016], ["O", 0.6164, 0.3439, 0.8788], ["Mg", 0.4367, 0.607, 0.6021], ["O", 0.1237, 0.318, 0.1649], ["O", 0.8806, 0.3585, 0.2913], ["Mg", 0.4849, 0.856, 0.1433], ["O", 0.9879, 0.9887, 0.115], ["Mg", 0.8332, 0.9624, 0.5445], ["O", 0.9463, 0.8375, 0.5119], ["O", 0.6014, 0.2684, 0.5841], ["O", 0.7461, 0.5603, 0.1518], ["O", 0.4808, 0.1199, 0.2845], ["O", 0.2, 0.654, 0.8433], ["O", 0.211, 0.1246, 0.0637], ["Mg", 0.4912, 0.8622, 0.6504], ["Mg", 0.4438, 0.977, 0.8833], ["Ta", 0.675, 0.4262, 0.5446], ["Mg", 0.3104, 0.272, 0.7942], ["O", 0.0961, 0.7745, 0.0717], ["Mg", 0.6458, 0.0592, 0.3098], ["O", 0.0454, 0.8747, 0.3208], ["O", 0.7559, 0.4405, 0.7386], ["Ta", 0.1139, 0.861, 0.4771], ["O", 0.3553, 0.3707, 0.9418], ["O", 0.4104, 0.196, 0.6776], ["O", 0.5056, 0.0054, 0.0552], ["Ta", 0.1268, 0.4905, 0.2221], ["Mg", 0.3181, 0.5242, 0.8515], ["O", 0.5887, 0.2419, 0.0961], ["O", 0.8141, 0.3519, 0.5075], ["Mg", 0.614, 0.562, 0.2495], ["O", 0.5296, 0.4702, 0.6289], ["O", 0.7208, 0.8293, 0.5295]]}, "run_times": ["r²SCAN and HSE06 on the channel's crystal in our DFT code (4 atoms): 11 s on 16 vCPUs (Intel Xeon).", "melt, quench and vibrations of the glass with PET-MAD, 6 runs (117 atoms): 2,294 to 2,632 s each on 4 vCPUs (AMD EPYC).", "r²SCAN relaxation of the glass in our DFT code, 6 runs (117 atoms): 145 to 915 s each on 16 vCPUs (AMD EPYC, Intel Xeon).", "levels of the glass in our DFT code, once with HSE06 and twice with dielectric-dependent PBE0, 6 runs (117 atoms): 263 to 670 s each on 16 vCPUs (AMD EPYC, Intel Xeon).", "melt and quench of the insulator on the channel with PET-MAD, 10 runs (294 atoms): 1,460 to 2,778 s each on 16 vCPUs (AMD EPYC).", "r²SCAN relaxation of the stack in our DFT code, 10 runs (384 atoms): 321 to 833 s each on 16 vCPUs (AMD EPYC, Intel Xeon)."]}